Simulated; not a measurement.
{"title": "Selective deposition: binding and first reactions of MoOCl₄ [tetrachlorooxomolybdenum] on Ge(100)-(2×1), with one H on each dimer atom", "notation": "A star marks what is bound to the surface. ·H marks a molecule or ligand that has taken up a hydrogen.", "series": [{"series": "Selective deposition: MoOCl₄ [tetrachlorooxomolybdenum] on each surface", "what_changes": "the surface"}, {"series": "Selective deposition: each precursor on Ge(100)-(2×1), with one H on each dimer atom", "what_changes": "the precursor"}], "method": {"slab": "The slab was cut from the bulk crystal, with 7 atomic layers and an H-capped back. The lowest 2 layers and their H are held. For this record DFT relaxed all but the 32 held atoms of the slab's 80 (Ge₅₆H₂₄), in a periodic cell of 11.31 by 11.31 Å at 90° (1.28 nm²) that is 30 Å high.", "dft": "Plane-wave PAW DFT, with a cutoff of 540 eV (around which the plane waves fade out), a 2×2 mesh of k-points shifted from Γ by 0.5 and 0.5 of a step, Gaussian smearing of 0.01 eV and a dipole correction. Each gas is one molecule in a box, at the same cutoff. Structures were converged on r²SCAN+rVV10's own forces, to 0.03 eV/Å unless a doubt says otherwise, by our optimiser, in which a learned potential only chooses the next point. Each energy is then a single point with a search for lower electronic states, magnetic ones included. The values in HSE06-D3(BJ), optB88-vdW and rev-vdW-DF2 are such single points on r²SCAN+rVV10's structures, and not those methods' own minima or saddles. ωB97M-V was run only where r²SCAN+rVV10 gives the slab a gap of over 1.2 eV in all the states concerned.", "search_for_poses": "Poses of the whole molecule were proposed by the learned potential PET-MAD-S 1.6.0 and another learned potential, from 208 starts and by brief heating. DFT relaxed 6 of the lowest. The bound state is the lowest that stayed whole, of those and of the reactions' own starts, and a lower one may exist.", "search_for_reactions": "The sorts of reaction were chosen by rule, from the molecule's groups and the face's sites. Each was searched with the potential PET-MAD (PET-MAD-S 1.6, learned from r²SCAN without spin), with D3(BJ) added, from many docked starts at a few sites of each kind and from the lowest poses, by climbing from half-made bonds and by driving them. A second search with a learned potential proposed further paths. DFT followed the likeliest paths of the likeliest sorts, going by their tops and by how firmly their products are held. A product is its own path's, and a lower one may lie at another site. A saddle has a negative curvature in DFT, and was followed down on both sides. No barrier was searched for between the gas, the bound state and a path's own start. A lower path, or another reaction altogether, may exist.", "warnings": "The optimiser's points go through the program's interface for dynamics, which can warn of a trajectory's energy whenever the search jumps to an unrelated structure. A real change of electronic state at a given structure shows against its single point, and is then listed as a doubt.", "states": "All of these are r²SCAN+rVV10's, unless a key names another method. An atom's number is its place in the cell, and a bonded neighbour is any atom within about 1.3 times the sum of the covalent radii, which at a saddle can be a mere contact. Energies count from the surface before the step, with any arriving gas far away. An imaginary wavenumber is from DFT's curvature along a direction that the optimiser's model gave, so its size is a lower limit. Bader's charges are left out where their basins were doubtful, and on a slab with covalent bonds between like atoms, where their signs can mislead. Löwdin's are on another scale, and are too positive by the electrons that their orbitals miss, as their mean shows. Atoms' moments are Hirshfeld's. A slab's gap and edges are those of the whole thin slab at its k-points, surface states and underside included, so they aren't the material's own. Those points omit Γ, so they can overstate even the slab's gap, and serve only to compare states. Where a molecule has no bound empty level, its LUMO is a state of its box. The dipole is the whole cell's, and is positive where its positive end is on top. Lists of vibrations hold the other atoms still, and so can give a smaller imaginary one. Positions are those of the molecule and the atoms that hold it, with the vacuum along +z."}, "known_errors": ["This method's transition states missed our check against measurements: r²SCAN+rVV10 put 18 of 19, mostly of small molecules on silicon and metals, lower against the gas than experiments do, and was off by 0.38 eV on average (76% of their mean size, or 3.7 decades in a rate at 250 °C), and rev-vdW-DF2 by 0.30 eV (59%). A second check judged r²SCAN+rVV10's mean errors by pass marks that we fixed beforehand. Its measurements are mostly of small molecules, and its desorptions mostly of weakly bound ones, near 200 K. The 55 free-energy barriers to desorption from metals were 22% off, mostly too high, which passes, but is no better than guessing one value for all (rev-vdW-DF2 was 30% off, mostly too low, and misses). Without Au and Ag r²SCAN+rVV10's error is 32%, which would miss. The 31 on bare oxides and graphite were 18% off, which passes (rev-vdW-DF2 was 29% off, and misses). The 20 prefactors of desorption were 1.5 decades off, mostly too high, which only just passes, but is no better than guessing one value for all. The 16 free-energy barriers to a first reaction on metals were 26% off, mostly too low, which misses (rev-vdW-DF2 was 26% off, mostly too low, and misses). The 14 free-energy barriers to a layer's decomposition on metals were 51% off, mostly too high, which misses, and is no better than guessing one value for all (rev-vdW-DF2 was 50% off, and misses). The worst was four times too high, in a perfect layer that left its fragments no free site, and 3 more layers gave no value. The 10 chances that a precursor reacts at a collision were 4.2 decades off, too high in 8, which misses, and is no better than guessing one value for all (rev-vdW-DF2 was 4.0 decades off, too high in 8, and misses). About half of those references are our estimates from the dose that saturates a face, whereas the calculation is for its best site. The 12 chances that H₂ or CH₄ reacts at a collision with a metal were 1.6 decades off, too high in 12, which passes (rev-vdW-DF2 was 1.0 decades off, too high in 10, and passes). The 43 full layers' densities were 27% off, which misses. On metals the outcome was right for 42 of 43 molecules that react on heating, and 18 of 27 that leave whole, which misses. Another 5 of its slowest cases hadn't ended. No rate was checked for a precursor of Mo, Ru or Hf, on a native oxide, or for any precursor on a layer.", "In r²SCAN+rVV10, 39 bound states moved by 0.02 eV on average (1% of the binding), and by 0.2 eV at most. The tops of 34 fastest reactions moved by 0.11 eV (11% of the barrier): four were lower by 0.1 to 0.5 eV, and three were higher, the worst by 0.8 and 1.2 eV. Once a slower reaction's top fell by 0.5 eV, which made it the fastest. Both searches share their potentials and their rules for sites, so they can miss the same path.", "Outside the rates, energies are electronic ones, extrapolated to no smearing, with no zero-point, thermal or entropy terms and no spin–orbit coupling. They hold for this slab and coverage, and the slab's size wasn't varied for this case.", "The face is one ideal slab, without steps, defects or impurities other than any that its description names, and it carries one such molecule in each cell.", "These are calculated steps on ideal slabs, and no forecast of whether or where a film grows, even where the methods agree. A rule that we built on such steps called 22 of 50 published cases of selective deposition rightly (44%), where always saying “no selectivity” gets 25.", "Our H-terminated Ge(100) is taken to keep all its H, but a dimer's loss of H₂ costs only 1.3 eV on average in r²SCAN+rVV10. So a hot face has some bare dimers, whose reactions are left out, and can outweigh those that are given."], "doubts": ["Some of these results are doubtful; see the notes after them."], "binding": {"value": {"quantity": "adsorption energy, which is negative where it binds. With its sign turned it's the barrier to desorption, if none lies in the way of adsorption", "eV": {"r²SCAN+rVV10": -0.98, "HSE06-D3(BJ)": -1.19, "optB88-vdW": -1.13, "rev-vdW-DF2": -0.92}, "agreement": "The slab's 4 methods with dispersion agree on the sign, and span 0.27 eV, or 28% of r²SCAN+rVV10's value."}, "relaxed_poses_above_the_lowest_in_r²SCAN+rVV10_eV": "0.00, 0.00, 0.00, 0.44, 0.70 (it reacted), 1.19 (it reacted). These are the relaxations' own energies, before any search for a lower magnetic state.", "held_by": "no bond or hydrogen bond, going by distances", "shortest_distances_Å": {"its Mo to the face's H": 2.35}, "its_most_stretched_bond": "Mo–Cl, by 4%", "states": {"the surface alone": {"bonded_neighbours_Å": {"Ge54": "H78 1.54, Ge46 2.45, Ge43 2.45, Ge55 2.50", "H78": "Ge54 1.54"}, "loewdin_charges_e": {"Ge54": 0.1, "H78": -0.02, "mean of all atoms": 0.03}, "gap_eV": {"r²SCAN+rVV10": 1.39, "HSE06-D3(BJ)": 1.79}, "band_edges_from_the_vacuum_eV": {"r²SCAN+rVV10": {"highest_filled": -4.93, "lowest_empty": -3.54}, "HSE06-D3(BJ)": {"highest_filled": -5.11, "lowest_empty": -3.32}}, "dipole_e_Å": -0.01}, "the free molecule": {"bonded_neighbours_Å": {"Mo81": "O82 1.65, Cl86 2.29, Cl83 2.29, Cl85 2.29, Cl84 2.29"}, "loewdin_charges_e": {"Mo81": 1.43, "mean of all atoms": 0.04}, "homo_lumo_gap_eV": {"r²SCAN+rVV10": 1.66, "HSE06-D3(BJ)": 2.49}}, "the bound molecule": {"bonded_neighbours_Å": {"Ge54": "H78 1.53, Ge43 2.45, Ge46 2.45, Ge55 2.48", "H78": "Ge54 1.53", "Mo81": "O82 1.65, Cl83 2.31, Cl84 2.31, Cl86 2.37, Cl85 2.37"}, "loewdin_charges_e": {"Ge54": 0.17, "H78": -0.08, "Mo81": 1.35, "mean of all atoms": 0.03}, "moments_muB": {"cell": -1.0, "Mo81": -0.55}, "gap_eV": {"r²SCAN+rVV10": 0.0, "HSE06-D3(BJ)": 0.0}, "dipole_e_Å": -0.98}}, "vibrations": {"method": "r²SCAN+rVV10, harmonic, with imaginary wavenumbers written as negative", "moving_atoms": "Cl4MoO", "zero_point_energy_less_the_reactants_eV": 0.0, "wavenumbers_per_cm": [1047, 374, 365, 307, 273, 240, 236, 194, 161, 159, 150, 96, 76, 56, 50, 41, 22, 17]}, "positions_Å": "Ge43 15.48 9.99 14.03; Ge46 12.63 7.15 14.03; Ge54 13.55 9.08 15.23; Ge55 11.80 10.83 15.24; H78 13.81 8.82 16.71; Mo81 14.98 7.64 18.37; O82 15.79 6.83 19.56; Cl83 15.04 9.86 19.02; Cl84 12.76 7.58 19.02; Cl85 16.72 8.21 16.85; Cl86 14.42 5.91 16.85"}, "notes_on_the_binding": ["HSE06-D3(BJ)'s values are less sure, since the program warned of the bound molecule (excitonic instability, unstable filling)."], "reactions": [{"sort": "a swap of its Cl for the hydrogen of the face's Ge–H", "equation": "Ge–H* + MoOCl₄ → Ge–Cl* + MoHOCl₃", "reacting_bonds": {"where_the_path's_search_began": "at a GeH bonded to three Ge", "bonds_to_form": ["Ge50–Cl84", "Mo81–H74"], "bonds_to_break": ["Ge50–H74"], "bonds_free_to_break_or_stay": ["Mo81–Cl84"]}, "outcome": "One saddle was found on the path.", "clusters": "A value “on a cluster” is the slab's in HSE06-D3(BJ), plus the named method's less HSE06-D3(BJ)'s on H10Cl4Ge4MoO, which is cut from each structure around the reacting atoms, with H on its 8 cut bonds. A gas is its own cluster. Those runs are the DFT code's, all-electron and scalar-relativistic, with the functionals in x2c-TZVPPall with added diffuse functions, and with no counterpoise correction. Whatever the cluster leaves out, such as most of a molecule's binding by dispersion, stays the hybrid's.", "values": [{"quantity": "barrier, from the bound molecule to the highest saddle", "eV": {"r²SCAN+rVV10": 0.89, "HSE06-D3(BJ)": 0.91, "optB88-vdW": 0.8, "rev-vdW-DF2": 0.78}, "agreement": "The slab's 4 methods with dispersion span 0.13 eV, or 15% of r²SCAN+rVV10's value."}, {"quantity": "energy of the highest saddle, from the reactants apart", "eV": {"r²SCAN+rVV10": -0.09, "HSE06-D3(BJ)": -0.28, "optB88-vdW": -0.32, "rev-vdW-DF2": -0.14}, "agreement": "The slab's 4 methods with dispersion agree on the sign, and span 0.23 eV, about a value near zero."}, {"quantity": "reaction energy with all the products on the surface, from the reactants apart", "eV": {"r²SCAN+rVV10": -0.48, "HSE06-D3(BJ)": -0.84, "optB88-vdW": -0.58, "rev-vdW-DF2": -0.42, "ωB97M-V on a cluster": -0.94}, "agreement": "The slab's 4 methods with dispersion agree on the sign, and span 0.42 eV, or 88% of r²SCAN+rVV10's value."}, {"quantity": "reaction energy with the by-product in the gas, from the reactants apart", "eV": {"r²SCAN+rVV10": -0.07, "HSE06-D3(BJ)": -0.28, "optB88-vdW": -0.11, "rev-vdW-DF2": -0.09, "ωB97M-V on a cluster": -0.38}, "agreement": "The slab's 4 methods with dispersion agree on the sign, and span 0.21 eV, about a value near zero."}, {"quantity": "desorption energy of the by-product, which includes the surface's relaxation afterwards, with no barrier searched for", "eV": {"r²SCAN+rVV10": 0.41, "HSE06-D3(BJ)": 0.57, "optB88-vdW": 0.48, "rev-vdW-DF2": 0.33, "ωB97M-V on a cluster": 0.56}, "agreement": "The slab's 4 methods with dispersion agree on the sign, and span 0.24 eV, or 59% of r²SCAN+rVV10's value."}], "notes": ["HSE06-D3(BJ)'s values, and those on a cluster that build on them, are less sure, since the program warned of the path's start (gap may close, unstable filling).", "ωB97M-V on a cluster gave no energy for the path's start and the saddle. A closed shell or a doublet on the cluster can't stand for the slab's spin."], "states": [{"state": "the path's start", "is": "a minimum", "energy_eV": -0.79, "lengths_Å": {"Ge50–Cl84": 4.11, "Mo81–H74": 3.3, "Ge50–H74": 1.53, "Mo81–Cl84": 2.32}, "bonded_neighbours_Å": {"Ge50": "H74 1.53, Ge47 2.45, Ge42 2.45, Ge53 2.49", "H74": "Ge50 1.53", "Mo81": "O82 1.66, Cl85 2.29, Cl83 2.32, Cl84 2.32, Cl86 2.38", "Cl84": "Mo81 2.32"}, "loewdin_charges_e": {"Ge50": 0.13, "H74": 0.0, "Mo81": 1.36, "Cl84": -0.32, "mean of all atoms": 0.03}, "moments_muB": {"cell": -0.14, "Mo81": -0.5}, "gap_eV": {"r²SCAN+rVV10": 0.01, "HSE06-D3(BJ)": 0.0}, "dipole_e_Å": -0.97}, {"state": "the saddle", "is": "a saddle", "energy_eV": -0.09, "lengths_Å": {"Ge50–Cl84": 2.36, "Mo81–H74": 1.78, "Ge50–H74": 1.89, "Mo81–Cl84": 2.84}, "angles_deg": {"H74–Ge50–Cl84": 76, "Mo81–Cl84–Ge50": 81, "Ge50–H74–Mo81": 137, "Cl84–Mo81–H74": 65}, "imaginary_wavenumber_per_cm": 52, "bonded_neighbours_Å": {"Ge50": "H74 1.89, Cl84 2.36, Ge47 2.46, Ge53 2.52, Ge42 2.56", "H74": "Mo81 1.78, Ge50 1.89", "Mo81": "O82 1.66, H74 1.78, Cl83 2.28, Cl85 2.30, Cl86 2.35, Cl84 2.84", "Cl84": "Ge50 2.36, Mo81 2.84"}, "loewdin_charges_e": {"Ge50": 0.31, "H74": -0.16, "Mo81": 1.31, "Cl84": -0.31, "mean of all atoms": 0.03}, "moments_muB": {"cell": 0.29, "Mo81": 0.37}, "gap_eV": {"r²SCAN+rVV10": 0.01, "HSE06-D3(BJ)": 0.05}, "dipole_e_Å": -0.72}, {"state": "the path's end", "is": "a minimum", "energy_eV": -0.48, "lengths_Å": {"Ge50–Cl84": 2.24, "Mo81–H74": 1.69, "Ge50–H74": 3.56, "Mo81–Cl84": 2.96}, "bonded_neighbours_Å": {"Ge50": "Cl84 2.24, Ge42 2.46, Ge47 2.46, Ge53 2.49", "H74": "Mo81 1.69", "Mo81": "O82 1.66, H74 1.69, Cl85 2.28, Cl83 2.28, Cl86 2.31, Cl84 2.96", "Cl84": "Ge50 2.24, Mo81 2.96"}, "loewdin_charges_e": {"Ge50": 0.28, "H74": -0.13, "Mo81": 1.32, "Cl84": -0.25, "mean of all atoms": 0.03}, "gap_eV": {"r²SCAN+rVV10": 0.07, "HSE06-D3(BJ)": 0.48}, "dipole_e_Å": -0.45}, {"state": "the surface after the step", "is": "a minimum", "lengths_Å": {"Ge50–Cl84": 2.19}, "bonded_neighbours_Å": {"Ge50": "Cl84 2.19, Ge47 2.45, Ge42 2.45, Ge53 2.51", "Cl84": "Ge50 2.19"}, "loewdin_charges_e": {"Ge50": 0.31, "Cl84": -0.27, "mean of all atoms": 0.03}, "gap_eV": {"r²SCAN+rVV10": 1.4, "HSE06-D3(BJ)": 1.8}, "band_edges_from_the_vacuum_eV": {"r²SCAN+rVV10": {"highest_filled": -5.23, "lowest_empty": -3.83}, "HSE06-D3(BJ)": {"highest_filled": -5.42, "lowest_empty": -3.63}}, "dipole_e_Å": -0.23}, {"state": "the leaving gas", "is": "a molecule of MoHOCl₃", "lengths_Å": {"Mo81–H74": 1.68}, "bonded_neighbours_Å": {"H74": "Mo81 1.68", "Mo81": "O82 1.66, H74 1.68, Cl86 2.27, Cl85 2.27, Cl83 2.27"}, "loewdin_charges_e": {"H74": -0.09, "Mo81": 1.34, "mean of all atoms": 0.04}, "homo_lumo_gap_eV": {"r²SCAN+rVV10": 2.14, "HSE06-D3(BJ)": 3.04}}], "vibrations_at_its_top": {"method": "r²SCAN+rVV10, harmonic, with imaginary wavenumbers written as negative", "moving_atoms": "H2Cl4Ge2MoO", "zero_point_energy_less_the_reactants_eV": -0.02, "wavenumbers_per_cm": [2085, 1446, 1023, 904, 690, 581, 535, 393, 361, 304, 257, 246, 231, 210, 206, 192, 171, 161, 154, 136, 126, 117, 111, 97, 75, 57, 46, 37, 27, -48]}, "positions_Å": {"the saddle": "Ge42 7.16 6.97 14.07; Ge47 10.00 9.85 14.03; Ge50 9.16 7.95 15.35; Ge53 10.84 6.07 15.24; H74 7.73 8.68 16.34; Mo81 7.45 9.22 18.01; O82 5.83 9.56 17.97; Cl83 8.36 9.87 20.00; Cl84 10.13 8.48 17.43; Cl85 7.35 6.95 18.41; Cl86 8.22 11.16 16.94", "the surface after the step": "Ge42 7.13 6.98 13.99; Ge47 9.99 9.84 13.99; Ge50 9.03 7.94 15.20; Ge53 10.80 6.17 15.26; Cl84 8.50 8.48 17.25"}}, {"sort": "scission of its Mo–Cl bond", "equation": "MoOCl₄ → MoOCl₃* + Cl*", "reacting_bonds": {"where_the_path's_search_began": "with the molecule's Mo brought to a GeH bonded to three Ge, and its Cl to a Ge atom bonded to four Ge, across the bond between those", "bonds_to_form": ["Mo81–Ge49", "Cl83–Ge41"], "bonds_to_break": ["Mo81–Cl83"], "bonds_free_to_break_or_stay": ["Ge49–Ge41"]}, "outcome": "One saddle was found on the path.", "doubts": ["Some of these results are doubtful; see the notes after them."], "values": [{"quantity": "barrier, from the bound molecule to the highest saddle", "eV": {"r²SCAN+rVV10": 0.89, "HSE06-D3(BJ)": 0.72, "optB88-vdW": 0.86, "rev-vdW-DF2": 0.87}, "agreement": "The slab's 4 methods with dispersion span 0.17 eV, or 19% of r²SCAN+rVV10's value."}, {"quantity": "energy of the highest saddle, from the reactants apart", "eV": {"r²SCAN+rVV10": -0.08, "HSE06-D3(BJ)": -0.47, "optB88-vdW": -0.27, "rev-vdW-DF2": -0.04}, "agreement": "The slab's 4 methods with dispersion agree on the sign, and span 0.43 eV, about a value near zero."}, {"quantity": "reaction energy with all the products on the surface, from the reactants apart", "eV": {"r²SCAN+rVV10": -0.12, "HSE06-D3(BJ)": -0.49, "optB88-vdW": -0.29, "rev-vdW-DF2": -0.06}, "agreement": "The slab's 4 methods with dispersion agree on the sign, and span 0.43 eV, or 358% of r²SCAN+rVV10's value."}], "notes": ["HSE06-D3(BJ)'s values are less sure, since the program warned of the path's start (excitonic instability, uneven filling)."], "states": [{"state": "the saddle", "is": "a saddle", "energy_eV": -0.08, "lengths_Å": {"Mo81–Ge49": 3.45, "Cl83–Ge41": 2.35, "Mo81–Cl83": 3.73, "Ge49–Ge41": 2.45}, "angles_deg": {"Cl83–Mo81–Ge49": 57, "Ge41–Ge49–Mo81": 107, "Mo81–Cl83–Ge41": 101, "Ge49–Ge41–Cl83": 92}, "imaginary_wavenumber_per_cm": 16, "bonded_neighbours_Å": {"Ge41": "Cl83 2.35, Ge49 2.45, Ge56 2.45, Ge33 2.53, Ge36 2.88", "Ge49": "H73 1.60, Ge42 2.44, Ge41 2.45, Ge52 2.48", "Mo81": "O82 1.65, H73 1.91, Cl86 2.28, Cl85 2.30, Cl84 2.33", "Cl83": "Ge41 2.35"}, "loewdin_charges_e": {"Ge41": 0.21, "Ge49": 0.2, "Mo81": 1.31, "Cl83": -0.34, "mean of all atoms": 0.03}, "moments_muB": {"cell": 1.0, "Mo81": 0.79}, "gap_eV": {"r²SCAN+rVV10": 0.0, "HSE06-D3(BJ)": 0.0}, "dipole_e_Å": -0.95, "other_bonds_since_the_reactants": "H73–Mo81 formed"}, {"state": "the path's end", "is": "a minimum", "energy_eV": -0.12, "lengths_Å": {"Mo81–Ge49": 3.31, "Cl83–Ge41": 2.35, "Mo81–Cl83": 4.26, "Ge49–Ge41": 2.45}, "bonded_neighbours_Å": {"Ge41": "Cl83 2.35, Ge49 2.45, Ge56 2.45, Ge33 2.52, Ge36 2.86", "Ge49": "H73 1.60, Ge42 2.44, Ge41 2.45, Ge52 2.48", "Mo81": "O82 1.67, H73 1.94, Cl86 2.28, Cl85 2.28, Cl84 2.31", "Cl83": "Ge41 2.35"}, "loewdin_charges_e": {"Ge41": 0.21, "Ge49": 0.18, "Mo81": 1.3, "Cl83": -0.34, "mean of all atoms": 0.03}, "moments_muB": {"cell": 1.0, "Mo81": 0.78, "Cl86": 0.11}, "gap_eV": {"r²SCAN+rVV10": 0.0, "HSE06-D3(BJ)": 0.0}, "dipole_e_Å": -0.88, "other_bonds_since_the_reactants": "H73–Mo81 formed"}], "notes_on_the_results": {"doubts": ["At the saddle none of the step's own bonds is clearly forming or breaking: each is either well beyond a bond's length or little changed by the unstable mode, in which Cl86 moves most. So it's either a very loose saddle or that of another motion on the way, such as a group's turning. Values that rest on it are this path's, and a better path may lie lower."]}}, {"sort": "exchange of its Cl with the face's Ge–H", "equation": "Ge–H* + MoOCl₄ → Ge–MoOCl₃* + HCl", "reacting_bonds": {"where_the_path's_search_began": "at a GeH bonded to three Ge, with that group's own hydrogen", "bonds_to_form": ["H78–Cl83", "Mo81–Ge54"], "bonds_to_break": ["Ge54–H78"], "bonds_free_to_break_or_stay": ["Mo81–Cl83"]}, "outcome": "One saddle was found on the path.", "doubts": ["Some of these results are doubtful; see the notes after them."], "clusters": "A value “on a cluster” is the slab's in HSE06-D3(BJ), plus the named method's less HSE06-D3(BJ)'s on H10Cl4Ge4MoO, which is cut from each structure around the reacting atoms, with H on its 8 cut bonds. A gas is its own cluster. Those runs are the DFT code's, all-electron and scalar-relativistic, with the functionals in x2c-TZVPPall with added diffuse functions, and with no counterpoise correction. Whatever the cluster leaves out, such as most of a molecule's binding by dispersion, stays the hybrid's. As a test of the cut, the change from r²SCAN+rVV10 to HSE06-D3(BJ) in the reaction energy differs by 0.19 eV between cluster and slab, or 85% of that value.", "values": [{"quantity": "barrier, from the bound molecule to the highest saddle", "eV": {"r²SCAN+rVV10": 1.0, "HSE06-D3(BJ)": 0.92, "optB88-vdW": 1.04, "rev-vdW-DF2": 0.96}, "agreement": "The slab's 4 methods with dispersion span 0.12 eV, or 12% of r²SCAN+rVV10's value."}, {"quantity": "energy of the highest saddle, from the reactants apart", "eV": {"r²SCAN+rVV10": 0.02, "HSE06-D3(BJ)": -0.27, "optB88-vdW": -0.09, "rev-vdW-DF2": 0.05}, "agreement": "The slab's 4 methods with dispersion disagree on the sign, and span 0.32 eV."}, {"quantity": "reaction energy with all the products on the surface, from the reactants apart", "eV": {"r²SCAN+rVV10": -0.49, "HSE06-D3(BJ)": -0.95, "optB88-vdW": -0.64, "rev-vdW-DF2": -0.46, "ωB97M-V on a cluster": -0.93}, "agreement": "The slab's 4 methods with dispersion agree on the sign, and span 0.49 eV, or 100% of r²SCAN+rVV10's value."}, {"quantity": "reaction energy with the by-product in the gas, from the reactants apart", "eV": {"r²SCAN+rVV10": -0.23, "HSE06-D3(BJ)": -0.66, "optB88-vdW": -0.37, "rev-vdW-DF2": -0.24, "ωB97M-V on a cluster": -0.66}, "agreement": "The slab's 4 methods with dispersion agree on the sign, and span 0.43 eV, or 187% of r²SCAN+rVV10's value."}, {"quantity": "desorption energy of the by-product, which includes the surface's relaxation afterwards, with no barrier searched for", "eV": {"r²SCAN+rVV10": 0.26, "HSE06-D3(BJ)": 0.3, "optB88-vdW": 0.27, "rev-vdW-DF2": 0.22, "ωB97M-V on a cluster": 0.27}, "agreement": "The slab's 4 methods with dispersion agree on the sign, and span 0.08 eV, or 31% of r²SCAN+rVV10's value."}], "notes": ["HSE06-D3(BJ)'s values, and those on a cluster that build on them, are less sure, since the program warned of the path's start and the saddle (gap may close, unstable filling, dispersion reference change).", "ωB97M-V on a cluster gave no energy for the path's start and the saddle. A closed shell or a doublet on the cluster can't stand for the slab's spin."], "states": [{"state": "the saddle", "is": "a saddle", "energy_eV": 0.02, "lengths_Å": {"H78–Cl83": 1.58, "Mo81–Ge54": 2.88, "Ge54–H78": 1.85, "Mo81–Cl83": 2.61}, "angles_deg": {"Ge54–H78–Cl83": 165, "Mo81–Cl83–H78": 48, "H78–Ge54–Mo81": 42, "Cl83–Mo81–Ge54": 77}, "imaginary_wavenumber_per_cm": 104, "bonded_neighbours_Å": {"Ge54": "H78 1.85, Ge46 2.44, Ge43 2.47, Ge55 2.50, Mo81 2.88", "H78": "Cl83 1.58, Ge54 1.85, Mo81 1.96", "Mo81": "O82 1.68, H78 1.96, Cl85 2.26, Cl86 2.30, Cl84 2.39, Cl83 2.61, Ge54 2.88", "Cl83": "H78 1.58, Mo81 2.61"}, "loewdin_charges_e": {"Ge54": 0.08, "H78": 0.1, "Mo81": 1.25, "Cl83": -0.25, "mean of all atoms": 0.03}, "gap_eV": {"r²SCAN+rVV10": 0.36, "HSE06-D3(BJ)": 0.67}, "dipole_e_Å": -0.57}, {"state": "the path's end", "is": "a minimum", "energy_eV": -0.49, "lengths_Å": {"H78–Cl83": 1.3, "Mo81–Ge54": 2.57, "Ge54–H78": 3.59, "Mo81–Cl83": 4.33}, "bonded_neighbours_Å": {"Ge54": "Ge46 2.46, Ge55 2.50, Ge43 2.51, Mo81 2.57", "H78": "Cl83 1.30", "Mo81": "O82 1.69, Cl85 2.24, Cl86 2.27, Cl84 2.43, Ge54 2.57", "Cl83": "H78 1.30"}, "loewdin_charges_e": {"Ge54": 0.03, "H78": 0.25, "Mo81": 1.2, "Cl83": -0.21, "mean of all atoms": 0.03}, "gap_eV": {"r²SCAN+rVV10": 0.49, "HSE06-D3(BJ)": 0.91}, "dipole_e_Å": -0.42}, {"state": "the surface after the step", "is": "a minimum", "lengths_Å": {"Mo81–Ge54": 2.57}, "bonded_neighbours_Å": {"Ge54": "Ge46 2.45, Ge55 2.50, Ge43 2.50, Mo81 2.57", "Mo81": "O82 1.69, Cl85 2.24, Cl86 2.27, Cl84 2.40, Ge54 2.57"}, "loewdin_charges_e": {"Ge54": 0.03, "Mo81": 1.21, "mean of all atoms": 0.03}, "gap_eV": {"r²SCAN+rVV10": 0.52, "HSE06-D3(BJ)": 0.94}, "band_edges_from_the_vacuum_eV": {"r²SCAN+rVV10": {"highest_filled": -5.4, "lowest_empty": -4.88}, "HSE06-D3(BJ)": {"highest_filled": -5.58, "lowest_empty": -4.64}}, "dipole_e_Å": -0.34}], "notes_on_the_results": {"doubts": ["A lower electronic state turned up at the path's start, and was relaxed there. The path itself was followed in a higher one."]}}, {"sort": "addition of the face's Ge–H to its oxo ligand", "equation": "Ge–H* + MoOCl₄ → Ge–(MoOCl₄·H)*", "reacting_bonds": {"where_the_path's_search_began": "at a GeH bonded to three Ge, with that group's own hydrogen", "bonds_to_form": ["H75–Mo81", "O82–Ge51"], "bonds_to_break": ["Ge51–H75"]}, "outcome": "One saddle was found on the path.", "doubts": ["Some of these results are doubtful; see the notes after them."], "values": [{"quantity": "barrier, from the bound molecule to the highest saddle", "eV": {"r²SCAN+rVV10": 1.04, "HSE06-D3(BJ)": 1.11, "optB88-vdW": 1.02, "rev-vdW-DF2": 0.97}, "agreement": "The slab's 4 methods with dispersion span 0.14 eV, or 13% of r²SCAN+rVV10's value."}, {"quantity": "energy of the highest saddle, from the reactants apart", "eV": {"r²SCAN+rVV10": 0.07, "HSE06-D3(BJ)": -0.08, "optB88-vdW": -0.11, "rev-vdW-DF2": 0.06}, "agreement": "The slab's 4 methods with dispersion disagree on the sign, and span 0.18 eV, about a value near zero."}, {"quantity": "reaction energy with all the products on the surface, from the reactants apart", "eV": {"r²SCAN+rVV10": -0.16, "HSE06-D3(BJ)": -0.46, "optB88-vdW": -0.28, "rev-vdW-DF2": -0.12}, "agreement": "The slab's 4 methods with dispersion agree on the sign, and span 0.34 eV, or 212% of r²SCAN+rVV10's value."}], "notes": ["Where two minima follow each other on the path, the saddle between them wasn't located. They can differ in conformation or in bonding.", "HSE06-D3(BJ)'s values are less sure, since the program warned of the path's start (excitonic instability, unstable filling)."], "states": [{"state": "the saddle", "is": "a saddle", "energy_eV": 0.07, "lengths_Å": {"H75–Mo81": 1.76, "O82–Ge51": 2.22, "Ge51–H75": 1.78}, "angles_deg": {"Ge51–H75–Mo81": 111, "H75–Ge51–O82": 67}, "imaginary_wavenumber_per_cm": 139, "bonded_neighbours_Å": {"Ge51": "H75 1.78, O82 2.22, Ge43 2.43, Ge44 2.51, Ge56 2.52", "H75": "Mo81 1.76, Ge51 1.78", "Mo81": "O82 1.73, H75 1.76, Cl85 2.27, Cl83 2.33, Cl84 2.37, Cl86 2.44", "O82": "Mo81 1.73, Ge51 2.22"}, "loewdin_charges_e": {"Ge51": 0.28, "H75": -0.02, "Mo81": 1.28, "O82": -0.43, "mean of all atoms": 0.03}, "gap_eV": {"r²SCAN+rVV10": 0.44, "HSE06-D3(BJ)": 0.72}, "dipole_e_Å": -0.7}, {"state": "the path's end", "is": "a minimum", "energy_eV": -0.16, "lengths_Å": {"H75–Mo81": 1.65, "O82–Ge51": 1.85, "Ge51–H75": 3.12}, "bonded_neighbours_Å": {"Ge51": "O82 1.85, Ge44 2.45, Ge43 2.46, Ge56 2.49", "H75": "Mo81 1.65", "Mo81": "H75 1.65, O82 1.79, Cl85 2.26, Cl84 2.29, Cl83 2.30, Cl86 2.51", "O82": "Mo81 1.79, Ge51 1.85"}, "loewdin_charges_e": {"Ge51": 0.43, "H75": -0.02, "Mo81": 1.26, "O82": -0.51, "mean of all atoms": 0.03}, "gap_eV": {"r²SCAN+rVV10": 0.47, "HSE06-D3(BJ)": 0.87}, "dipole_e_Å": -0.57}], "notes_on_the_results": {"doubts": ["Intermediate 1 lies 0.46 eV above the path's start. No path up to it was converged, so a higher saddle may lie there."]}}], "rates": {"about": "Rates are by transition-state theory, from each named method's energies on r²SCAN+rVV10's structures, with a value for each temperature. The spread is the range of the methods' logarithms. rev-vdW-DF2 and optB88-vdW are close kin, so their agreement shows little. Gases are ideal, with their translation, rigid rotation, symmetry number and spin. Calculated vibrations are r²SCAN+rVV10's harmonic ones, of the whole molecule and of the surface's light atoms that it engages. A small imaginary one counts as real, and any under 50 cm⁻¹ is raised to that. Estimated vibrations come from a rule of ours, which turns a gas's rigid motions into soft vibrations and is fitted to calculated ones, so their prefactors are only typical ones. On 919 calculated states, most of them outside that fit, it misses the free energy's thermal part by 12% on average (about 13-fold in a rate at 280 °C), and by far more with bulky ligands, so it's shifted to match a like calculated state where there is one. Every site is taken to cover 0.2 nm², to match the calculated one, to ignore its neighbours and to trap each molecule that strikes it while it's empty. Desorption follows from that by detailed balance. “At once” marks a constant over kT/h, about 10¹³ s⁻¹, where this theory fails and no spread is given. A reaction's rate is how fast an unreacted site is converted for good, if that were its only reaction. A product can fall back until its by-product leaves, or until a further step uses it up, which is assumed to take a second. Only the time that a site spends unreacted is counted, so a rate can exceed that step's. The rate includes the wait for a molecule, so it can't exceed the collisions, and methods that all reach that limit may still differ on the barrier. Tunnelling, other conformers and a weakly bound molecule's free gliding are left out, so the spread isn't the whole error. These are single steps on an ideal face, and not rates of growth.", "celsius": [150, 250, 350, 450], "gas_pressure_Pa": 10, "log10_collisions_with_a_site_per_second": [4.2, 4.2, 4.1, 4.1], "the_whole_molecule": {"vibrations": "calculated", "entropy_of_adsorption_J_per_mol_K_at_250_C_and_1_bar": -159, "desorption": {"log10_prefactor_per_second_at_250_C": 16.2, "arrhenius_activation_energy_eV_at_250_C": {"r²SCAN+rVV10": 0.87, "rev-vdW-DF2": 0.81, "optB88-vdW": 1.02, "HSE06-D3(BJ)": 1.08}, "log10_rate_constant_per_second": {"r²SCAN+rVV10": [5.9, 7.9, 9.2, 10.1], "rev-vdW-DF2": [6.6, 8.4, 9.7, 10.5], "optB88-vdW": [4.0, 6.4, 8.0, 9.1], "HSE06-D3(BJ)": [3.3, 5.8, 7.5, 8.6], "spread": [3.3, 2.6, 2.2, 1.9]}}, "log10_share_of_sites_taken_if_it_did_not_react": {"r²SCAN+rVV10": [-1.7, -3.7, -5.1, -6.0], "rev-vdW-DF2": [-2.4, -4.3, -5.6, -6.4], "optB88-vdW": [-0.2, -2.2, -3.8, -5.0], "HSE06-D3(BJ)": [-0.1, -1.7, -3.3, -4.5], "spread": [2.3, 2.6, 2.3, 1.9]}}, "reactions": [{"equation": "Ge–H* + MoOCl₄ → Ge–Cl* + MoHOCl₃", "vibrations": "calculated", "over_its_transition_state_from_the_bound_molecule": {"log10_prefactor_per_second_at_250_C": 12.1, "arrhenius_activation_energy_eV_at_250_C": {"r²SCAN+rVV10": 0.87, "rev-vdW-DF2": 0.76, "optB88-vdW": 0.79, "HSE06-D3(BJ)": 0.89}, "log10_rate_constant_per_second": {"r²SCAN+rVV10": [1.7, 3.7, 5.0, 6.0], "rev-vdW-DF2": [3.0, 4.7, 5.9, 6.8], "optB88-vdW": [2.7, 4.5, 5.7, 6.6], "HSE06-D3(BJ)": [1.4, 3.4, 4.8, 5.8], "spread": [1.6, 1.3, 1.1, 1.0]}}, "log10_reverse_rate_constant_per_second": {"r²SCAN+rVV10": [8.1, 8.9, 9.4, 9.8], "rev-vdW-DF2": [9.3, 9.9, 10.3, 10.6], "optB88-vdW": [9.7, 10.2, 10.5, 10.8], "HSE06-D3(BJ)": [6.0, 7.2, 8.0, 8.6], "spread": [3.7, 3.0, 2.5, 2.2]}, "desorption_of_its_by_product": {"log10_rate_constant_per_second": {"r²SCAN+rVV10": ["at once", "at once", "at once", "at once"], "rev-vdW-DF2": ["at once", "at once", "at once", "at once"], "optB88-vdW": ["at once", "at once", "at once", "at once"], "HSE06-D3(BJ)": [11.9, 13.0, "at once", "at once"]}}, "log10_chance_that_a_colliding_molecule_reacts_before_it_leaves": {"r²SCAN+rVV10": [-4.1, -4.2, -4.2, -4.1], "rev-vdW-DF2": [-3.6, -3.7, -3.8, -3.8], "optB88-vdW": [-1.4, -1.9, -2.3, -2.5], "HSE06-D3(BJ)": [-1.9, -2.4, -2.6, -2.8], "spread": [2.7, 2.3, 1.9, 1.6]}, "log10_rate_per_site_per_second_if_it_were_the_only_reaction": {"r²SCAN+rVV10": [0.1, 0.0, 0.0, 0.0], "rev-vdW-DF2": [0.6, 0.4, 0.4, 0.3], "optB88-vdW": [2.5, 2.2, 1.9, 1.6], "HSE06-D3(BJ)": [1.4, 1.8, 1.5, 1.3], "spread": [2.4, 2.2, 1.9, 1.6]}}, {"equation": "MoOCl₄ → MoOCl₃* + Cl*", "note": "By r²SCAN+rVV10 at 150 °C its product mostly falls back, so its rate rests on the assumed further step, and would be higher if that is quicker.", "vibrations": "calculated and estimated", "over_its_transition_state_from_the_bound_molecule": {"log10_prefactor_per_second_at_250_C": 12.4, "log10_rate_constant_per_second": {"r²SCAN+rVV10": [1.3, 3.4, 4.9, 5.9], "rev-vdW-DF2": [1.5, 3.6, 5.0, 6.0], "optB88-vdW": [1.7, 3.7, 5.1, 6.1], "HSE06-D3(BJ)": [3.3, 5.0, 6.2, 7.1], "spread": [2.0, 1.6, 1.3, 1.2]}}, "log10_rate_per_site_per_second_if_it_were_the_only_reaction": {"r²SCAN+rVV10": [-12.5, -12.6, -12.6, -12.7], "rev-vdW-DF2": [-13.2, -13.1, -13.1, -13.1], "optB88-vdW": [-10.9, -11.0, -11.3, -11.5], "HSE06-D3(BJ)": [-9.0, -9.1, -9.7, -10.1], "spread": [4.2, 4.0, 3.4, 3.0]}}, {"equation": "Ge–H* + MoOCl₄ → Ge–MoOCl₃* + HCl", "vibrations": "calculated and estimated", "over_its_transition_state_from_the_bound_molecule": {"log10_prefactor_per_second_at_250_C": 12.3, "log10_rate_constant_per_second": {"r²SCAN+rVV10": [0.9, 3.1, 4.6, 5.6], "rev-vdW-DF2": [1.4, 3.5, 4.9, 5.9], "optB88-vdW": [0.5, 2.7, 4.3, 5.4], "HSE06-D3(BJ)": [1.9, 3.9, 5.2, 6.2], "spread": [1.4, 1.2, 0.9, 0.8]}}, "log10_rate_per_site_per_second_if_it_were_the_only_reaction": {"r²SCAN+rVV10": [-0.7, -0.6, -0.5, -0.4], "rev-vdW-DF2": [-1.0, -0.8, -0.7, -0.5], "optB88-vdW": [0.3, 0.5, 0.4, 0.4], "HSE06-D3(BJ)": [1.8, 2.2, 1.9, 1.6], "spread": [2.8, 3.0, 2.6, 2.1]}}, {"equation": "Ge–H* + MoOCl₄ → Ge–(MoOCl₄·H)*", "note": "By r²SCAN+rVV10 at 150 °C its product mostly falls back, so its rate rests on the assumed further step, and would be higher if that is quicker.", "vibrations": "calculated and estimated", "over_its_transition_state_from_the_bound_molecule": {"log10_prefactor_per_second_at_250_C": 12.1, "log10_rate_constant_per_second": {"r²SCAN+rVV10": [-0.2, 2.2, 3.8, 4.9], "rev-vdW-DF2": [0.7, 2.9, 4.3, 5.4], "optB88-vdW": [0.1, 2.4, 4.0, 5.1], "HSE06-D3(BJ)": [-1.0, 1.5, 3.2, 4.4], "spread": [1.7, 1.4, 1.1, 1.0]}}, "log10_rate_per_site_per_second_if_it_were_the_only_reaction": {"r²SCAN+rVV10": [-11.8, -12.1, -12.3, -12.4], "rev-vdW-DF2": [-12.3, -12.5, -12.6, -12.7], "optB88-vdW": [-10.8, -10.9, -11.3, -11.6], "HSE06-D3(BJ)": [-9.2, -9.2, -9.9, -10.3], "spread": [3.1, 3.3, 2.7, 2.4]}}]}, "notes_on_the_results": {"doubts": ["In r²SCAN+rVV10 both the bound molecule and the face have gained spin, so an electron has probably moved between them, and the binding includes that.", "D3's coefficients for Mo switch near these structures, by a step of about 0.10 eV for each such atom, so HSE06-D3(BJ)'s values are less sure."]}, "run_times": ["placing of the adsorbate's starts, by geometry alone: 2 s on 4 vCPUs (Intel Xeon).", "relaxations with a learned potential, and not DFT, 2 runs (86 atoms): 1 to 29 s each on one shared H100.", "anneals by molecular dynamics, and relaxations with a learned potential, and not DFT, 5 runs (80 to 86 atoms): 14 to 56 s each on one shared H100.", "search for poses with the learned potential PET-MAD-S 1.6.0 and D3 (86 atoms): 629 s on 16 vCPUs (Intel Xeon).", "r²SCAN+rVV10 relaxation, with the learned potential PET-MAD choosing the steps, 17 runs (80 to 86 atoms): 57 to 4,707 s each on 16 vCPUs (AMD EPYC, Intel Xeon).", "r²SCAN+rVV10 single point, with a search for lower electronic states, 37 runs (80 to 86 atoms): 110 to 3,701 s each on 16 vCPUs (AMD EPYC, Intel Xeon).", "r²SCAN+rVV10 relaxation of a molecule in the DFT code, with the learned potential PET-MAD choosing the steps, 3 runs (2 to 6 atoms): 19 to 29 s each on 8 vCPUs (AMD EPYC, Intel Xeon).", "r²SCAN+rVV10 single point of a molecule in the DFT code, with a search for lower electronic states, 3 runs (2 to 6 atoms): 23 to 42 s each on 8 vCPUs (AMD EPYC, Intel Xeon).", "search for the step's paths with the learned potential PET-MAD and D3(BJ), 4 runs (86 atoms): 1,427 to 4,734 s each on 16 vCPUs (AMD EPYC, Intel Xeon).", "first guesses at the step's saddles with the learned potential PET-MAD and D3(BJ), 4 runs (86 atoms): 163 to 307 s each on 16 vCPUs (AMD EPYC, Intel Xeon).", "searches for saddles and their ends with a learned potential, and not DFT, 11 runs (86 atoms): 11 to 364 s each on one shared H100.", "turning groups about their bonds, with no energies, 3 runs: 2 to 3 s each on 4 vCPUs (AMD EPYC).", "checks of the proposed structures with the learned potential PET-MAD and D3(BJ), 3 runs (86 atoms): 102 to 180 s each on 8 vCPUs (Intel Xeon).", "r²SCAN+rVV10 search for saddles and their ends in the DFT code, with the learned potential PET-MAD choosing the steps, 7 runs (86 atoms): 1,698 to 7,098 s each on 32 vCPUs (AMD EPYC, Intel Xeon).", "rev-vdW-DF2 single point of a molecule in the DFT code, with a search for lower electronic states, 3 runs (2 to 6 atoms): 11 to 56 s each on 8 vCPUs (AMD EPYC, Intel Xeon).", "optB88-vdW single point of a molecule in the DFT code, with a search for lower electronic states, 3 runs (2 to 6 atoms): 11 to 21 s each on 8 vCPUs (AMD EPYC).", "HSE06-D3(BJ) single point of a molecule in the DFT code, with a search for lower electronic states, 3 runs (2 to 6 atoms): 10 to 29 s each on 8 vCPUs (AMD EPYC).", "rev-vdW-DF2 single point, with a search for lower electronic states, 2 runs (80 to 86 atoms): 160 to 804 s each on 16 vCPUs (Intel Xeon).", "optB88-vdW single point, with a search for lower electronic states, 2 runs (80 to 86 atoms): 107 to 1,237 s each on 16 vCPUs (AMD EPYC, Intel Xeon).", "HSE06-D3(BJ) single point, with a search for lower electronic states (80 atoms): 984 s on 16 vCPUs (Intel Xeon).", "rev-vdW-DF2 single points on 4 structures in the DFT code, with a search for lower electronic states, 2 runs (86 atoms): 1,013 to 2,535 s each on 16 vCPUs (Intel Xeon).", "optB88-vdW single points on 4 structures in the DFT code, with a search for lower electronic states, 2 runs (86 atoms): 867 to 3,130 s each on 16 vCPUs (AMD EPYC, Intel Xeon).", "HSE06-D3(BJ) single points on 4 structures in the DFT code, with a search for lower electronic states, 2 runs (86 atoms): 11,019 to 11,325 s each on 32 vCPUs (Intel Xeon).", "rev-vdW-DF2 single points on 3 structures in the DFT code, with a search for lower electronic states, 2 runs (86 atoms): 972 to 2,921 s each on 16 vCPUs (Intel Xeon).", "optB88-vdW single points on 3 structures in the DFT code, with a search for lower electronic states, 2 runs (86 atoms): 1,320 to 1,603 s each on 16 vCPUs (AMD EPYC, Intel Xeon).", "HSE06-D3(BJ) single points on 3 structures in the DFT code, with a search for lower electronic states, 2 runs (86 atoms): 2,848 to 3,688 s each on 32 vCPUs (AMD EPYC, Intel Xeon).", "r²SCAN+rVV10 force constants by finite differences in the DFT code, 8 runs (80 to 86 atoms): 160 to 16,045 s each on 16 vCPUs (AMD EPYC, Intel Xeon).", "r²SCAN+rVV10 force constants by finite differences in the DFT code, 2 runs (6 atoms): 155 to 162 s each on 8 vCPUs (AMD EPYC).", "HSE06-D3(BJ) single point, with a search for lower electronic states (86 atoms): 1,635 s on 32 vCPUs (AMD EPYC).", "single points of a molecule or a capped cluster in HSE06-D3(BJ), ωB97M-V, r²SCAN+rVV10, in a triple-zeta basis, in the DFT code, 10 runs (2 to 20 atoms): 3 to 47 s each on 8 vCPUs (AMD EPYC)."]}